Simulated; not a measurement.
{"what": "the Ga 2p XPS line, atom by atom", "series": ["the Ga 2p line in this stack, by the atom's bonds and depth, with typical atoms of the commonest and the most unlike bondings"], "stack": "amorphous SiO₂ on β-Ga₂O₃(-201)", "model": "The clean cell has 249 atoms and is 10.6 × 10.6 Å in the plane. It repeats 14 Å of β-Ga₂O₃ and 13 Å of amorphous SiO₂, with no vacuum. The periodic stack has 14 Å of β-Ga₂O₃(-201), at its own lattice, and 13 Å of amorphous SiO₂, with two abrupt interfaces and no hydrogen. The glass was melted and quenched between the crystal's faces, with springs to keep the crystal whole, on the learned potential NEP89, and then annealed on the learned potential PET-MAD, while a restraint kept the layers from polarising along the normal. This one was chosen from 8 that r²SCAN relaxed, by their energies, gaps, built-in fields and odd coordinations. r²SCAN aged it by keeping whichever of 210 local disturbances lowered it, and relaxed its atoms and its period. In r²SCAN its highest filled orbital is a tail state, mostly on one O atom. It is one model of many possible local structures. In HSE06 the clean stack has filled states on O up to 0.4 eV over the crystal's valence edge, which can take a hole from a defect.", "method": "XPS binding energies by ΔSCF in VASP 6.6.1, with plane waves to 420 eV and PAW potentials, in the screened hybrid HSE06, the meta-GGA r²SCAN and the GGA PBEsol, each self-consistent. A binding energy is the total energy with one core electron taken from one atom, less the ground state's, with the atoms held. The valence electrons relax about the hole. The hole is spherical and has no spin, and the other core electrons are frozen, so there are no multiplets, spin–orbit splittings, satellites or widths. The structures were relaxed beforehand in our DFT code's HSE06. The runs have the one k-point (¼, ¼, ¼). The electron leaves the cell, and the hole's periodic images are removed by this study's own solution of Komsa and Pasquarello's model, with the layers' calculated optical permittivities. That leaves a lone hole at its nearest interface, with the thick layer on each side going on for ever, and with any layer of under 8.5 Å between them as it is. No layer has free carriers. The PAW files are Ga_d, O and Si_GW. VASP's warning from BRMIX comes once, as a charged cell's run starts from neutral atoms' densities, and is harmless there. Where mixing didn't settle, a run went on by direct minimisation, and any error from FEXCP is that first try's.", "known_errors": "Against measurements, this study's HSE06 values (r²SCAN's at metals) were off on average by 0.32 eV (28.4%) in 55 shifts of atoms at interfaces or defects (with the right sign in 50 of the 51 of 0.3 eV or more), 0.33 eV (12.1%) in 16 shifts between layers (with the right sign in 16 of the 16 of 0.3 eV or more) and 0.42 eV (42% of a typical shift of 1 eV) in 38 lines counted from another element's or from a metal's Fermi level. Our marks are 25% with nine right signs in ten for each of the first two groups, and 0.5 eV for the third. By those, the first misses. Without GeO₂'s values, whose miss led us to change Ge's PAW file, the first group was 0.29 eV (26.6%) off, and the first misses. 49 more measured values have no calculated one. A measured peak's assignment to a bonding is itself often inferred, and some were measured on another shell, as Ga's and Ge's 3d. Of the shifts in the first two groups, Ga's 6 were 0.39 eV (55%) off, too small. As a test of the frozen core, HSE06's shifts between gas molecules were set against all-electron ΔSCF in PySCF: Ga 2p was, on average over 2 shifts, 0.08 eV (5%) too large. In r²SCAN, a cell of twice the area moved six shifts in three clean stacks by up to 0.04 eV (4% of a shift of 1 eV), and a 4 × 4 mesh of k-points by up to 0.01. A shift between two layers includes this model's interface dipole. Its error can only be judged from the band offsets, which have the functional's own error too. In our DFT code's HSE06 its barrier for holes from β-Ga₂O₃ into amorphous SiO₂, as a mean over its interfaces, is 0.39 eV (39%) under the median of 3 laboratories' measurements, which span 0.8 eV.", "conventions": "A shift is positive where the binding energy is higher, and counts from a layer's mean line in the clean stack: Ga 2p from that of the β-Ga₂O₃. A mean line is that of the layer's regular inner atoms, with their mean initial state and the mean screening of up to three of them. A shift's initial-state part is that of the core's Kohn–Sham level in the ground state, and its final-state part is the rest, which comes from how the hole is screened. Each binding energy is calculated as a difference from the same line in a gas. A shift uses no measured value. The valence edge of β-Ga₂O₃ is its bulk's, at the layer's middle in the clean stack, in each functional's own bands, and a crystal's includes spin–orbit coupling. Its distance from this cell's last filled level is our DFT code's, with r²SCAN's for PBEsol. A measurement from the Fermi level is higher by that level's height over the edge. An IAO charge is an atom's charge in our DFT code's intrinsic atomic orbitals, in HSE06, without the hole. Atoms keep their numbers in the clean stack. A depth counts from the plane that divides two layers, which an interface's own atoms can lie on either side of. Interface 1 is β-Ga₂O₃(-201) under amorphous SiO₂. Interface 2 is β-Ga₂O₃(-201) over amorphous SiO₂.", "mean_lines": [{"line": "Ga 2p", "layer": "β-Ga₂O₃", "inner_atoms": 30, "of_which_a_hole_counts_in_the_mean": 3, "shift_eV": "the zero", "Ga 2p binding energy from the valence edge of β-Ga₂O₃, less that of gaseous GaCl₃ from the vacuum, eV": {"HSE06": -11.43, "r²SCAN": -10.66, "PBEsol": -10.39}, "standard_deviation_of_their_initial_state_shifts_in_PBEsol_eV": 0.15, "slope_of_the_layer's_initial_state_shifts_along_z_in_PBEsol_eV_per_nm": -0.08, "part of the line that is screening by the other layers, in the continuum model, eV": 0.04}], "atoms_with_a_hole": [{"atom": "Ga31", "place": "7.0 Å into the β-Ga₂O₃ from interface 1", "bonds_angstrom": {"O73": 1.942, "O86": 1.948, "O75": 1.972, "O64": 2.0, "O67": 2.061, "O61": 2.062}, "iao_charge": 1.12, "Ga 2p shift, eV": {"HSE06": 0.01, "r²SCAN": -0.02, "PBEsol": -0.03}, "parts_of_PBEsol's_shift_eV": {"initial_state": -0.08, "final_state": 0.05}}, {"atom": "Ga29", "place": "7.0 Å into the β-Ga₂O₃ from interface 1", "bonds_angstrom": {"O89": 1.938, "O71": 1.947, "O77": 1.95, "O67": 2.015, "O62": 2.046, "O64": 2.104}, "iao_charge": 1.12, "Ga 2p shift, eV": {"HSE06": -0.06, "r²SCAN": -0.08, "PBEsol": -0.09}, "parts_of_PBEsol's_shift_eV": {"initial_state": -0.14, "final_state": 0.05}}, {"atom": "Ga37", "place": "5.2 Å into the β-Ga₂O₃ from interface 1", "bonds_angstrom": {"O83": 1.827, "O75": 1.833, "O84": 1.838, "O113": 1.877}, "iao_charge": 1.14, "Ga 2p shift, eV": {"HSE06": 0.05, "r²SCAN": 0.06, "PBEsol": 0.07}, "parts_of_PBEsol's_shift_eV": {"initial_state": 0.16, "final_state": -0.09}}, {"atom": "Ga51", "place": "2.5 Å into the β-Ga₂O₃ from interface 1", "bonds_angstrom": {"O132": 1.866, "O120": 1.928, "O97": 1.936, "O135": 1.946, "O128": 2.082, "O114": 2.119}, "iao_charge": 1.12, "Ga 2p shift, eV": {"HSE06": -0.15, "r²SCAN": -0.16, "PBEsol": -0.15}, "parts_of_PBEsol's_shift_eV": {"initial_state": -0.25, "final_state": 0.1}}, {"atom": "Ga57", "place": "0.6 Å into the β-Ga₂O₃ from interface 1", "bonds_angstrom": {"O132": 1.807, "O145": 1.816, "O144": 1.851, "O185": 1.938}, "iao_charge": 1.19, "Ga 2p shift, eV": {"HSE06": 0.21, "r²SCAN": 0.2, "PBEsol": 0.2}, "parts_of_PBEsol's_shift_eV": {"initial_state": 0.15, "final_state": 0.05}}, {"atom": "Ga58", "place": "0.4 Å into the β-Ga₂O₃ from interface 1", "bonds_angstrom": {"O203": 1.818, "O145": 1.843, "O138": 1.874, "O149": 1.906, "O185": 2.162}, "iao_charge": 1.16, "Ga 2p shift, eV": {"HSE06": -0.51, "r²SCAN": -0.48, "PBEsol": -0.44}, "parts_of_PBEsol's_shift_eV": {"initial_state": -0.59, "final_state": 0.15}}], "agreement_of_the_functionals_on_those_shifts": {"margin": 0.1, "all methods": {"on_each_atom's_sign": {"agree": 3, "disagree": 0, "too_close_to_tell": 3}, "on_each_pair's_order": {"agree": 12, "disagree": 0, "too_close_to_tell": 3}}, "r²SCAN against HSE06": {"on_each_atom's_sign": {"agree": 3, "disagree": 0, "too_close_to_tell": 3}, "on_each_pair's_order": {"agree": 12, "disagree": 0, "too_close_to_tell": 3}, "mean_difference": -0.005, "mean_absolute_difference_as_percent_of_the_mean_size": 11.1, "mean_absolute_difference_in_changes_between_atoms_as_percent_of_their_mean_size": 9.1}, "PBEsol against HSE06": {"on_each_atom's_sign": {"agree": 3, "disagree": 0, "too_close_to_tell": 3}, "on_each_pair's_order": {"agree": 12, "disagree": 0, "too_close_to_tell": 3}, "mean_difference": 0.00167, "mean_absolute_difference_as_percent_of_the_mean_size": 17.2, "mean_absolute_difference_in_changes_between_atoms_as_percent_of_their_mean_size": 16.6}}, "PBEsol's initial-state shifts of all the Ga atoms, with no hole": [{"layer": "β-Ga₂O₃", "bonded_to": "four O", "atoms": 29, "mean_eV": 0.1, "range_eV": [-0.2, 0.48]}, {"layer": "β-Ga₂O₃", "bonded_to": "five O", "atoms": 6, "mean_eV": -0.33, "range_eV": [-0.59, 0.05]}, {"layer": "β-Ga₂O₃", "bonded_to": "six O", "atoms": 25, "mean_eV": -0.13, "range_eV": [-0.79, 0.46]}], "median minutes for one hole on 32 CPUs, with each functional starting from the last one's orbitals": {"PBEsol": 4.5, "r²SCAN": 4.6, "HSE06": 36.2}, "run_times": ["single points of the ground state in VASP, in PBEsol, then r²SCAN, then HSE06 (249 atoms): 2,989 s on 32 vCPUs (AMD EPYC).", "single points with a core hole in VASP, in PBEsol, then r²SCAN, then HSE06, 6 runs (249 atoms): 2,165 to 3,397 s each on 32 vCPUs (AMD EPYC, Intel Xeon)."]}